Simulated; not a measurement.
{"formula": "Hf3Zr3RhBi2", "space_group": "P-62m", "property": "electric field gradients and quadrupole couplings", "method": {"name": "r²SCAN", "program": "dft", "known_error": "In our tests on 74 crystals, 83 quadrupole couplings of various elements lay typically 10% from the measured ones, and within 25% four times in five, though small ones can be far off."}, "notes": ["The gradients are for atoms at rest. Vzz is the tensor's principal value of largest size. A coupling is the size of eQVzz/h, for the isotope's tabulated quadrupole moment Q (Stone, IAEA, INDC(NDS)-0833, 2021, and for Bi arXiv:2503.19488). The gradients are calculated with harder PAW data than usual, which can change the gradients at elements other than Bi by about a tenth.", "Spin–orbit coupling is left out, which can move the gradients at and beside Hf and Bi. In our tests it moved some heavy elements' by next to nothing, and Bi's in Bi₂Se₃ by over half."], "caution": "Some of these results are doubtful; see the notes after them.", "values": {"sites": {"Hf": {"Vzz_1e21_V_per_m2": -13.0, "asymmetry": 0.28, "isotope": "177Hf", "quadrupole_coupling_size_MHz": 1056, "highest_NQR_line_MHz": 225}, "Zr": {"Vzz_1e21_V_per_m2": 6.59, "asymmetry": 0.71, "isotope": "91Zr", "quadrupole_coupling_size_MHz": 28.0, "highest_NQR_line_MHz": 7.78}, "Rh": {"Vzz_1e21_V_per_m2": 18.1, "asymmetry": 0.0}, "Bi": {"Vzz_1e21_V_per_m2": -2.49, "asymmetry": 0.0, "Vzz_axis": "along c", "isotope": "209Bi", "quadrupole_coupling_size_MHz": 25.4, "highest_NQR_line_MHz": 4.24}}}, "structure": {"cell": {"a": 7.928, "c": 3.67}, "sites": [["Hf", "3f", 0.2417, 0, 0], ["Zr", "3g", 0.6009, 0, 0.5], ["Rh", "1b", 0, 0, 0.5], ["Bi", "2c", "1/3", "2/3", 0]], "relaxed_in": "r²SCAN", "starting_structure": "a calculated one from the Open Quantum Materials Database"}, "ground_state": {"method": "r²SCAN", "program": "dft", "energy_above_hull_meV_per_atom": 0, "magnetic_order": "none"}, "notes_on_the_results": {"notes": ["By Löwdin's projections, Bi's p orbital along the axis of Vzz holds 1.21 electrons, and the two across it 1.25 each on average. These counts move charge from anions to cations, so they compare only between sites with like neighbours, and to about 0.03 electron. In our tests an imbalance of under 0.2 electron followed the gradient poorly.", "At Hf, Zr and Rh, a coarser mesh of k-points may change the gradient by up to a quarter, or by 0.04 × 10²¹ V/m² where it is small."]}, "run_times": {"this_property": ["r²SCAN single point with electric field gradients (9 atoms, 2,662 k-points, 800 eV cutoff): 72 s on 16 vCPUs (AMD EPYC).", "r²SCAN single point with electric field gradients (9 atoms, 1,088 k-points, 800 eV cutoff): 2.2 min on 4 vCPUs (AMD EPYC).", "r²SCAN single point (9 atoms, 686 k-points): 44 s on 4 vCPUs (AMD EPYC).", "Together these used 31 vCPU-minutes."]}}